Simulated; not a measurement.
{"property": "capture of carriers at a defect's level", "host": "wurtzite AlN", "formula": "AlN", "space_group": "P6_3mc", "defect": "S on a site of N next to a vacancy of N", "symbol": "S_N–v_N", "level": "(+2/+1)", "series": ["Capture at the levels of S_N–v_N in wurtzite AlN", "Capture at the (+2/+1) level of S_N in wurtzite AlN, alone and with a neighbouring defect", "Capture at the (+2/+1) level of v_N in wurtzite AlN, alone and with a neighbouring defect"], "method": "Every value is calculated by DFT, and not measured, in our plane-wave PAW DFT code. Each is under its method's name: the screened hybrid HSE06; DD-r²SCAN, which is r²SCAN with a share of 1/ε∞ = 0.236 of unscreened exact exchange; the middle-range hybrid HISS; or plain r²SCAN, whose gap is too narrow. The cell has 160 sites, on r²SCAN's lattice, with one mean-value k-point and smooth cutoffs centred on 480 eV (HSE06 and HISS) and 510 eV (DD-r²SCAN and r²SCAN). Each charge's start came from a search of many sites, shapes and spins in r²SCAN and HSE06, on an earlier build. HSE06 relaxed those starts. To find two states that a downhill path joins, one charge's structure is then given the other charge and relaxed. Each method relaxed both states at those spins, and followed each along the line through the minima, with closed shells kept unpolarised. Lower electronic states were searched for at both minima's structures, and not at the other points. The points take a looser SCF tolerance than the default, which moved a test's energy by under 0.2 meV. Where the carrier leaves its orbital on the defect, the difference of the two curves is extended as a straight line. Levels have Kumagai and Oba's correction (Phys. Rev. B 89, 195205), and count from that method's own band edges. The ions beyond the cell are added, as a second vibration that a point charge displaces, to the relaxation energies, Huang–Rhys factors, light, barriers and cross-sections. Cross-sections follow Alkauskas, Yan and Van de Walle (Phys. Rev. B 90, 075202), on each method's anharmonic curves. All take HSE06's electron–phonon coupling with the bands within 26 meV of the edge, uncorrected for the cell's charge, and a point charge's Sommerfeld factor at HSE06's harmonic mean mass. That analysis is by our own code. There is no spin–orbit coupling, dispersion term, vibrational entropy or narrowing of the gap by vibrations.", "lab_check": {"result": "This kind missed most of the marks that were set before it was compared with measurements. Only its levels passed. The figures are HSE06's, mostly for Si, Ge and GaN, and no gate oxide or silicon nitride was checked.", "levels": "Passed in HSE06 and DD-r²SCAN, and missed in the other two. 55 of 57 were found, and missed by 0.13 eV on average (10% of the gap), and by up to 0.67. DD-r²SCAN's missed by 0.13, HISS's by 0.18 and r²SCAN's by 0.28. Differences within a host missed by 0.14 eV, which is 90% of their mean size, though those over 0.2 eV had the right sign in 93% of pairs. The only three in oxides (Ga₂O₃ and ZnO) were all about 0.4 eV too shallow (34 to 71% of their depth). HSE06's gaps of GaN and AlN are 8% too narrow, and the other hybrids' 5 to 16% too wide. Oxides' gaps may be further off.", "relaxation_energies": "Missed. 20 were too large by 0.17 eV on average (53% of the measured mean), as an offset and not a factor, and the other hybrids' were larger still. In GaN about 0.07 eV of that comes from how the measured ones are defined. Changes within a host were good to 28%, and those over 0.1 eV had the right sign in 96% of pairs. Ten phonon energies were 37% too low, largely as they leave out the ions beyond the cell.", "light": "Missed. All 16 energies were too low, by 0.45 eV on average (17%; DD-r²SCAN's missed by 12% and HISS's by 11%) and by up to 1.3 in ZnO, though changes over 0.2 eV within a host all had the right sign. Ten widths in GaN were within 11% on average, but their order was unreliable.", "cross_sections": "Missed badly. 30 of 44 got a value. The 16 that release under three times their relaxation energy were off by a median factor of 10, and by up to 10⁵. The other 14 were off by a median factor of about 6,000, and by up to 10¹⁰ or more, nearly all too low, as were all 7 at attractive centres.", "barriers": "Missed. The cross-sections' own had a value for only 11, which missed by 0.02 eV on average, or as much as their size. Of the 16 classical barriers on the curves, 8 were under 0.1 eV, and the rest were 0.12 to 2.3 eV. So a high barrier or a small cross-section here doesn't show that the real capture is slow."}, "known_error": "A random sample, of 69 levels of 25 defects, was repeated in HSE06 in a cell about twice as large, at one k-point. In gaps over 2 eV the levels moved by 0.3% of the gap on average, the relaxation energies by 1.5% of their mean and the barriers by 5% of theirs. In narrower gaps those were 1.3%, 7% and 27%, the last mostly in a few cases. Cross-sections typically moved under twofold, but at worst by over 10⁵ (in Ge). By the later, fuller set of those repeats, about one in nine distances between the minima, and one in seven Huang–Rhys factors, moved by 10% or more. Searching 26 crossings in all coordinates changed their barriers by about 20% of their mean, and lowered 5 by over 0.1 eV. In a small cell, VASP's HSE06 repeated 172 sums of the two relaxation energies to 0.3% of their mean in the wider gaps, and to 0.5% in the narrower. In one more it ended in another electronic state, and was 55% higher. A barrier that rests on an extended curve is rough. Searching 61 defects again, with three times the random moves, found a lower state at 7 of their 183 stable charges (4%).", "definitions": "Q is the mass-weighted distance along the straight line from the higher charge's minimum (x = 0) to the lower's (x = 1). A charge's relaxation energy is its energy at the other's structure above its own minimum. Its phonon energy is from the cell's curvature along Q about that minimum, and its Huang–Rhys factor counts the phonons in its relaxation. A barrier on the curves is the least classical energy at which the two states meet, with the carrier at its band's edge. Tunnelling or a crossing off the line can make a real activation energy far lower, and a repulsive centre's field adds to it. Marcus's is (released − λ)²/4λ, for the mean relaxation energy λ, where the two are within twofold. A capture is inverted if it releases more than the final charge's relaxation energy. Light's energies are vertical ones, between the level and that band's edge. They're given where they lie in the gap and both charges keep the carrier on the defect, and don't show that it glows. A width is at half height, for a Gaussian. It takes one vibration along the line for all those in the cell, and so is narrower than they would give wherever soft and stiff ones both take part. A cross-section is for direct capture by many phonons alone, into one final structure, and is the coefficient over √(3kT/m), with the density-of-states mass. It leaves out capture through excited or hydrogen-like states, other vibrations, Auger capture and light, so a real one can be far larger. The carrier is taken to be in its band, though many oxides trap holes by themselves. A host's atom between the sites, with an empty site beside it, has sometimes just swung aside by about 1 Å, with its bonds whole. A small v is a vacancy.", "notes_with_values_in_HSE06_unless_they_name_another_method": ["Some of these results are doubtful; see the notes after them."], "band_gap_eV": {"HSE06": 5.59, "DD-r²SCAN": 6.65, "HISS": 6.62, "r²SCAN": 4.91}, "level_above_valence_band_eV": {"HSE06": 3.38, "DD-r²SCAN": 3.87, "HISS": 3.94, "r²SCAN": 2.76}, "distance_between_the_minima_u½Å": {"HSE06": 1.76, "DD-r²SCAN": 1.76, "HISS": 1.79, "r²SCAN": 1.72}, "longest_move_of_an_atom_Å": {"HSE06": 0.17, "DD-r²SCAN": 0.17, "HISS": 0.17, "r²SCAN": 0.16}, "part_of_each_relaxation_energy_from_ions_beyond_the_cell_eV": 0.2, "states": [{"charge": 2, "net_spin_μB": 0, "structure_in_HSE06": "One S lies on a 4-fold site of N, with 4 Al at 2.21 to 2.26 Å. A 4-fold site of N is empty, 3.05 Å from the S.", "relaxation_energy_eV": {"HSE06": 0.89, "DD-r²SCAN": 0.93, "HISS": 0.97, "r²SCAN": 0.86}, "phonon_energy_meV": {"HSE06": 42, "DD-r²SCAN": 44, "HISS": 44, "r²SCAN": 43}, "Huang_Rhys_factor": {"HSE06": 18.0, "DD-r²SCAN": 18.0, "HISS": 19.0, "r²SCAN": 17.0}}, {"charge": 1, "net_spin_μB": 1, "structure_in_HSE06": "One S lies on a 4-fold site of N, with 4 Al at 2.21 to 2.27 Å. A 4-fold site of N is empty, 2.99 Å from the S.", "relaxation_energy_eV": {"HSE06": 0.91, "DD-r²SCAN": 0.96, "HISS": 0.98, "r²SCAN": 0.89}, "phonon_energy_meV": {"HSE06": 45, "DD-r²SCAN": 47, "HISS": 47, "r²SCAN": 46}, "Huang_Rhys_factor": {"HSE06": 17.0, "DD-r²SCAN": 18.0, "HISS": 18.0, "r²SCAN": 17.0}}], "electron_capture": {"reaction": "S_N–v_N(+2) + e⁻ → S_N–v_N(+1)", "centre": "attractive", "energy_released_eV": {"HSE06": 2.21, "DD-r²SCAN": 2.78, "HISS": 2.68, "r²SCAN": 2.15}, "barrier_rests_on_an_extended_curve_in": "HSE06, DD-r²SCAN, HISS and r²SCAN", "Marcus's_barrier_eV": {"HSE06": 0.48, "DD-r²SCAN": 0.9, "HISS": 0.74, "r²SCAN": 0.46}, "emitted_light_eV": {"HSE06": 1.3, "DD-r²SCAN": 1.83, "HISS": 1.7, "r²SCAN": 1.26}, "its_width_at_0_K_eV": {"HSE06": 0.54, "DD-r²SCAN": 0.55, "HISS": 0.56, "r²SCAN": 0.54}, "absorbed_light_that_frees_the_carrier_eV": {"HSE06": 3.1, "DD-r²SCAN": 3.71, "HISS": 3.65, "r²SCAN": 3.01}, "doubts_on_the_cross_section": "An attractive centre often captures much faster through its hydrogen-like states.", "direct_multiphonon_cross_section_at_300_K_cm²": {"HSE06": 1.2e-18, "DD-r²SCAN": 1.5e-21, "HISS": 1.3e-20, "r²SCAN": 1.9e-18}, "its_range_among_the_hybrids_in_decades": 2.9, "in_HSE06": {"coupling_eV_per_u½Å": 0.011, "coupling_taken_at": "S_N–v_N(+1)", "Sommerfeld_factor_at_300_K": 22.0, "coefficient_at_300_K_cm³_per_s": 2.6e-11, "cross_section_cm²": {"150 K": 7.4e-19, "450 K": 3.2e-18}, "its_activation_energy_near_300_K_eV": 0.05}}, "hole_capture": {"reaction": "S_N–v_N(+1) + h⁺ → S_N–v_N(+2)", "centre": "repulsive", "energy_released_eV": {"HSE06": 3.38, "DD-r²SCAN": 3.87, "HISS": 3.94, "r²SCAN": 2.76}, "barrier_on_the_curves_eV": {"DD-r²SCAN": "over 2.5", "HISS": "over 2.5"}, "Marcus's_barrier_eV": {"HSE06": 1.72, "DD-r²SCAN": 2.27, "HISS": 2.25, "r²SCAN": 1.01}, "emitted_light_eV": {"HSE06": 2.49, "DD-r²SCAN": 2.94, "HISS": 2.97, "r²SCAN": 1.9}, "its_width_at_0_K_eV": {"HSE06": 0.54, "DD-r²SCAN": 0.55, "HISS": 0.56, "r²SCAN": 0.53}, "absorbed_light_that_frees_the_carrier_eV": {"HSE06": 4.29, "DD-r²SCAN": 4.82, "HISS": 4.92, "r²SCAN": 3.65}, "doubts_on_the_cross_section": "In HSE06 the capture releases over three times its relaxation energy, where one vibration gives far too little, and other routes usually take over.", "direct_multiphonon_cross_section_at_300_K_cm²": {"HSE06": "under 1e-24", "DD-r²SCAN": "under 1e-24", "HISS": "under 1e-24", "r²SCAN": "under 1e-24"}, "in_HSE06": {"coupling_eV_per_u½Å": 0.011, "coupling_taken_at": "S_N–v_N(+2)", "Sommerfeld_factor_at_300_K": 0.0011}}, "agreement_between_methods": {"the_level_lies": {"in the gap's upper half": "HSE06, DD-r²SCAN, HISS and r²SCAN"}, "the_lower_barrier_on_the_curves_is": {"the electron's": "HSE06, DD-r²SCAN, HISS and r²SCAN"}, "the_electron's_capture_is": {"inverted": "HSE06, DD-r²SCAN, HISS and r²SCAN"}, "the_hole's_capture_is": {"inverted": "HSE06, DD-r²SCAN, HISS and r²SCAN"}, "range_of_λ_among_the_hybrids_as_percent_of_its_mean": 8}, "atoms_in_HSE06": {"orbital_that_takes_the_carrier": "By Löwdin's projections at x = 0.5 and one k-point, which can make like atoms differ, it has 19% on Al1 (mostly p), 15% on Al3 (mostly p), 15% on Al4 (mostly p) and 12% on Al2 (mostly p), and 4% on the half of the atoms that is furthest from the defect.", "bonds_and_near_distances_that_change_most_Å_from_+2_to_+1": ["Al4–Al3 3.317 → 3.031", "Al2–Al1 2.875 → 2.669", "Al2–Al4 3.296 → 3.207", "Al1–S1 2.211 → 2.266", "Al2–N5 1.850 → 1.903", "Al3–N2 1.864 → 1.914", "N4–Al4 1.843 → 1.888", "Al4–N3 1.839 → 1.882", "Al8–N1 1.936 → 1.895"], "shortest_distances_between_a_vacancy's_neighbours_Å": ["Al–Al 2.88 → 2.67 (3.11 in the perfect crystal)", "Al–Al 3.16 → 3.12 (3.11 in the perfect crystal)", "Al–Al 3.21 → 3.12 (3.07 in the perfect crystal)", "Al–Al 3.32 → 3.03 (3.07 in the perfect crystal)", "Al–Al 3.27 → 3.21 (3.11 in the perfect crystal)", "Al–Al 3.30 → 3.21 (3.07 in the perfect crystal)"], "columns": "atom | place at x = 0, in Å from the defect's middle | move to x = 1, in Å | moments at x = 0 and 1, in μB | Bader charges likewise", "nearest_atoms": ["S1 | 0.76 -1.32 -0.03 | -0.06 0.04 0.04 | 0.00 0.01 | -1.72 -1.73", "Al1 | -1.03 -0.27 0.72 | -0.10 0.07 0.04 | 0.00 0.18 | 1.36 1.30", "Al2 | -2.39 2.27 0.65 | 0.01 -0.11 0.04 | 0.00 0.13 | 2.24 2.27", "Al3 | 0.88 2.26 0.66 | -0.05 -0.04 -0.10 | 0.00 0.12 | 2.27 1.95", "Al4 | -0.77 1.31 -2.06 | 0.07 0.03 0.14 | 0.00 0.13 | 2.34 2.01", "Al5 | 2.59 -0.34 0.73 | -0.01 0.00 -0.01 | 0.00 0.00 | 2.46 2.46", "Al6 | 0.79 -3.42 0.72 | 0.00 0.02 0.00 | 0.00 0.00 | 2.46 2.46", "Al7 | 0.80 -1.38 -2.30 | -0.01 0.02 0.05 | 0.00 0.00 | 2.48 2.47", "N1 | 0.80 2.21 -2.45 | 0.04 0.03 -0.06 | 0.00 0.05 | -2.48 -2.50", "N2 | 0.79 2.21 2.52 | -0.02 -0.01 -0.05 | 0.00 0.00 | -2.48 -2.48", "N3 | -2.32 2.22 -2.45 | 0.03 -0.02 0.02 | 0.00 0.00 | -2.49 -2.48", "N4 | -0.80 -0.47 -2.54 | 0.01 0.03 0.01 | 0.00 0.01 | -2.48 -2.48", "N5 | -2.31 4.00 0.02 | 0.01 -0.05 0.03 | 0.00 0.00 | -2.48 -2.48", "Al8 | 0.81 2.23 -4.38 | 0.01 0.00 -0.01 | 0.00 0.01 | 2.48 2.48"]}, "curves_in_HSE06": {"columns": "x | Q in u½Å | the cell's energy in eV above its own minimum, of S_N–v_N(+2) | of S_N–v_N(+1). Brackets mark a point that the curve leaves out, as one charge's electrons are changing their state there or before it, and a dash one that wasn't obtained.", "points": ["-2.03 | -3.57 | 2.594 | –", "-1.48 | -2.60 | 1.394 | –", "-0.96 | -1.68 | 0.594 | –", "-0.45 | -0.80 | 0.136 | (1.329)", "0.00 | 0.00 | 0.000 | 0.709", "0.25 | 0.44 | 0.042 | 0.407", "0.50 | 0.88 | 0.170 | 0.184", "0.75 | 1.32 | 0.385 | 0.047", "1.00 | 1.76 | 0.691 | 0.000", "1.43 | 2.53 | 1.442 | 0.148", "1.87 | 3.29 | 2.487 | 0.611", "2.30 | 4.06 | 3.828 | 1.413", "2.75 | 4.83 | 5.526 | 2.616"]}, "host_crystal": {"primitive_cell_Å": ["3.1071 0.0000 0.0000", "-1.5536 2.6908 0.0000", "0.0000 0.0000 4.9789"], "supercell_matrix": [[-4, 0, 0], [1, -2, 2], [2, 5, 0]], "nearest_image_Å": 12.4, "means_over_directions_in_r²SCAN": {"optical_permittivity": 4.24, "static_permittivity": 8.23, "mean_longitudinal_optical_phonon_meV": 113}, "masses_of_one_band_and_valley_in_HSE06": {"electron": {"density_of_states": 0.3, "harmonic_mean": 0.3}, "hole": {"density_of_states": 1.6, "harmonic_mean": 0.64}}}, "notes_on_the_results": {"notes_with_values_in_HSE06_unless_they_name_another_method": ["This S_N–v_N(+2) lies 0.02 eV above the lowest that was found at that charge. The level between the two charges' lowest states is at 3.41 eV from the valence band's edge.", "In the search for starts this pair at +2 lay above its separated parts at every Fermi level, so there it isn't bound, and would last only while they can't move."]}, "run_times": ["HSE06 relaxation and search for lower electronic states in our DFT code, 3 runs (159 atoms): 15 to 28 s each on one H100.", "HSE06 in our DFT code: both charges' relaxations, the points of both curves, and the searches for lower electronic states (159 atoms): 117 s on one H100.", "HSE06 relaxation of the perfect supercell, and band edges in the primitive cell, in our DFT code (160 atoms): 16 s on one H200.", "HSE06 electron–phonon couplings with the band edges in our DFT code (159 atoms): 71 s on one H100.", "DD-r²SCAN in our DFT code: both charges' relaxations, the points of both curves, and the searches for lower electronic states (159 atoms): 141 s on one H100.", "DD-r²SCAN relaxation of the perfect supercell, and band edges in the primitive cell, in our DFT code (160 atoms): 17 s on one H200.", "HISS in our DFT code: both charges' relaxations, the points of both curves, and the searches for lower electronic states (159 atoms): 134 s on one H100.", "HISS relaxation of the perfect supercell, and band edges in the primitive cell, in our DFT code (160 atoms): 34 s on one H200.", "r²SCAN in our DFT code: both charges' relaxations, the points of both curves, and the searches for lower electronic states (159 atoms): 392 s on 32 vCPUs (AMD EPYC 9755).", "r²SCAN relaxation of the perfect supercell, and band edges in the primitive cell, in our DFT code (160 atoms): 12 s on one H200."]}